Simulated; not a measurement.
{"formula": "CdZn4Se5", "space_group": "R3m", "property": "point defect", "of": {"defect": "interstitial H"}, "method": {"name": "DD-RSH-CAM supercell at one k-point, with the atoms held where r²SCAN left them after a search in PBEsol, and corrected for its size", "program": "VASP 6.6.1, with our DFT code for the band gap and the permittivities, and pydefect 0.10.1 for the correction", "known_error": "Hydrogen's levels were 0.13 eV from measured ones on average in eight semiconductors."}, "notes": ["Charges from +1 to −1 were calculated, in a supercell of 70 atoms whose images lie 10.7 Å apart. There, at one mean-value k-point, away from Γ, VASP relaxed eleven defect structures with PBEsol, and then, with r²SCAN, the best at each charge that the defect held. A relaxation stops, often at its first step in the second functional, once it is predicted to gain under 4 meV more in the first or 8 meV in the second, and that gain is counted. One that runs out of steps may have up to 50 meV left. The size correction (after Kumagai and Oba) uses a static permittivity of 9.6 to 9.8 by axis.", "Only its likeliest places were calculated, so a lower one may have been missed. Only the nearest neighbours are listed, so longer bonds may be left out.", "The remaining notes are on the crystal's structure and ground state.", "The gap in r²SCAN is typically 20 to 30% too narrow, by our tests."], "caution": "The crystal's structure or ground state is in some doubt; see the notes after the results.", "values": {"host_band_gap_eV": 2.46, "stable_charges": [1, -1], "transition_levels": [{"charges": "+1/-1", "above_valence_band_eV": 1.79, "below_conduction_band_eV": 0.67}]}, "structure": {"cell": {"a": 4.061, "c": 50.14}, "sites": [["Cd", "3a", 0, 0, 0], ["Zn", "3a", 0, 0, 0.1979], ["Zn", "3a", 0, 0, 0.4018], ["Zn", "3a", 0, 0, 0.5958], ["Zn", "3a", 0, 0, 0.7998], ["Se", "3a", 0, 0, 0.0526], ["Se", "3a", 0, 0, 0.2468], ["Se", "3a", 0, 0, 0.4507], ["Se", "3a", 0, 0, 0.6445], ["Se", "3a", 0, 0, 0.8487]], "relaxed_in": "r²SCAN", "starting_structure": "a calculated one from the Alexandria database"}, "ground_state": {"method": "r²SCAN", "program": "our DFT code", "energy_above_hull_meV_per_atom": 17, "magnetic_order": "none"}, "notes_on_the_results": {"notes": ["VASP then ran DD-RSH-CAM on three of the defect's structures and on the perfect cell, with the atoms held. Those are the states that were stable in r²SCAN or might become so, and the hybrid hasn't tested any other charge. The valence-band top is the perfect cell's highest level, moved by r²SCAN's step from its k-point to the true top, and the gap of 2.5 eV is DD-RSH-CAM's by our DFT code. DD-RSH-CAM's share of exact exchange falls from 100% at short range to 15% at long range, which is the inverse of the crystal's electronic permittivity, and is half way between at 0.4 Å.", "As the Fermi level rises through the gap, the defect's charge goes from +1 to −1. (+1/−1) lies 1.79 eV above the valence-band top and 0.67 eV below the conduction-band bottom. It takes more than one electron at once (negative U), and there the charge 0 lies 0.65 eV higher by a hydrogen-like estimate.", "Counting from the valence-band top, the study from r²SCAN's energies, in HSE06's gap of 1.9 eV, has (+1/−1) at 1.32 eV. That puts (+1/−1) 0.58 eV below HSE06's conduction-band bottom.", "At a charge of +1, it has 1 Se at 1.49 Å. At a charge of −1, it has 3 Cd at 2.08 to 2.11 Å.", "The remaining notes are on the crystal's structure and ground state.", "Another structure of this formula, one from the Materials Project in space group I-4m2, lies 8 meV per atom below the crystal."]}, "run_times": {"this_property": ["Our DFT code, r²SCAN DFPT permittivity and Born charges with their ground state (10 atoms, 121 k-points, further k-points of its own for the field's response): 62 s on 16 vCPUs (AMD EPYC).", "Our DFT code, RPA@r²SCAN dielectric matrix at one q-point with its ground state (10 atoms, 4 k-points, 996 empty bands, 150 eV screening cutoff): 33 s on 16 vCPUs (Intel Xeon).", "Our DFT code, DD-RSH-CAM single point (10 atoms, 100 k-points): 91 s on 16 vCPUs (AMD EPYC).", "Our DFT code, r²SCAN single point (10 atoms, 49 k-points): 9 s on 4 vCPUs (AMD EPYC).", "Our DFT code, HSE06 single point (10 atoms, 100 k-points): 84 s on 16 vCPUs (AMD EPYC).", "Our DFT code, r²SCAN single point with band energies (10 atoms, 100 k-points, bands at 4 k-points): 11 s on 4 vCPUs (AMD EPYC).", "Our DFT code, r²SCAN DFPT Γ-point phonons, permittivity and Born charges with their ground state (10 atoms, 121 k-points, further k-points of its own for the field's response): 79 s on 16 vCPUs (AMD EPYC).", "pydefect, finite-size charge corrections, 17 runs: 2 to 4 s each on 4 vCPUs, summing to 38 s.", "Its runs, timed or not, include those on the perfect crystal, and the semilocal search for the defect's structures."]}}